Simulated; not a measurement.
{"formula": "AuOCl", "space_group": "R-3", "property": "large polarons", "method": {"name": "r²SCAN, by Fröhlich's model and Feynman's solution of it, from the band masses, the Born charges and the vibrations at Γ", "program": "dft", "known_error": "In our tests on six simple semiconductors and halides, the electrons' coupling lay within 20% of the value that follows from measurements in five (listed by Devreese, arXiv:cond-mat/0004497) and was half of it in CuCl (whose measured phonon we took from memory), and holes, edges of d or f bands and compounds of Pb, Bi or Po weren't tested."}, "notes": ["Spin–orbit coupling is left out. Where an edge is made of the levels of Au, other than s levels, it can change that carrier's mass severalfold, and the other values change with the mass.", "Masses are in electron masses, at the polar phonons' energy from each band edge, and α is the Fröhlich coupling. The model leaves out short-range forces, which can trap a carrier whatever its α.", "Here k is in the reciprocal vectors of the cell that is given.", "The remaining notes are on the crystal's structure and ground state.", "In our tests on compounds of Rh, Ir, Pd, Pt or Au with oxygen or a halogen, the gap in r²SCAN was typically 30 to 50% narrower than HSE06's, which may itself be too wide."], "caution": "Some of these results are doubtful; see the notes after them.", "values": {"electron_frohlich_coupling": 0.484, "electron_polaron_binding_meV": 20, "electron_polaron_mass_m_e": 1.2, "hole_frohlich_coupling": null, "hole_polaron_binding_meV": null, "hole_polaron_mass_m_e": null, "mean_longitudinal_polar_phonon_meV": 42}, "structure": {"cell": {"a": 13.684, "c": 6.468}, "sites": [["Au", "18f", 0.0588, 0.4698, 0.1733], ["O", "18f", 0.0118, 0.5857, 0.1165], ["Cl", "18f", 0.0681, 0.1822, 0.8009]], "relaxed_in": "r²SCAN", "starting_structure": "a measured one from the Crystallography Open Database"}, "ground_state": {"method": "r²SCAN", "program": "dft", "energy_above_hull_meV_per_atom": 0, "magnetic_order": "none"}, "notes_on_the_results": {"notes": ["ε∞ is 5.72 and ε₀ is 6.62, and 1/ε∞ − 1/ε₀, as a mean over directions, is 0.0236. The longitudinal polar modes that screen most lie between 9 and 79 meV. One mean stands for them only roughly.", "Electrons, at a point near k = (0, 1, 0.06): the conductivity mass is 1.1, and α uses ⟨√m⟩² = 1.1. Summed over the polar modes, α is 0.48, and with a mean phonon of 42 meV the length √(ħ/2mω) is 9.1 Å. The polaron is bound by 20.4 meV, and its mass is 1.2.", "Holes, at a point near k = (0.38, −0.3, 0.4): the conductivity mass is 0.67, and α uses ⟨√m⟩² = 8.6. Summed over the polar modes, α is 1.35, and with a mean phonon of 42 meV the length √(ħ/2mω) is 3.2 Å. That is only a few atomic spacings, so the model's values are rough. The polaron is bound by 57.9 meV, and its mass is 0.82. With the band's anisotropy, the coupling is taken to add to the polaron's mass as α = 1.11 would in a round band. By direction and band, the masses run from about 2.8 to 25 or more, so one mass stands for them only roughly. None of these numbers for the holes counts as a value, since in some directions their band turns back short of the energy at which its mass is fitted, which can make the conductivity mass several times too light, and since in r²SCAN another valley at a point near k = (0.11, 0.18, 0), or a flat stretch of the band, lies within 0.05 eV of their edge, and the model leaves that out.", "With so narrow a calculated gap, ε∞ and a light band's mass can be far off, and the polarons' values with them."]}, "run_times": {"this_property": ["r²SCAN DFPT Γ-point phonons, permittivity and Born charges with their ground state (18 atoms, 80 k-points, further k-points of its own for the field's response): 88 s on 16 vCPUs (Intel Xeon).", "r²SCAN single point with band energies, 2 runs (18 atoms, 32 k-points): 28 s (bands at 134 k-points) and 36 s (bands at 393 k-points) on 16 vCPUs (Intel Xeon).", "r²SCAN single point with band energies, 4 runs (18 atoms, 32 k-points): from 13 s (bands at 1 k-point) to 21 s (bands at 15 k-points) on 4 vCPUs (Intel Xeon), summing to 65 s.", "Together these used 45 vCPU-minutes."]}}